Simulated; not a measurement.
{"formula": "La4Ni3Ir", "space_group": "Pmm2", "property": "orbital make-up of the electronic states", "method": {"name": "r²SCAN, with Löwdin's projections of the states", "program": "our DFT code", "known_error": "In our tests on 61 crystals, our DFT code and VASP agreed within 0.05 eV on a centre and 1 point on a share nine times in ten, but another choice of orbitals often changes a share by 10 to 60% of itself, and typically moves a centre by 0.1 eV, or by 0.3 for an early metal's d and 0.7 for a metal's p."}, "notes": ["Our DFT code projects the states on free atoms' orbitals, made orthogonal by Löwdin's method, and our own script averages over energy, so counts and shares are approximate.", "A shell's centre is the mean energy of the middle 80% of its filled states, over all its element's atoms, and its marks are the means around their 10% and 90% points. Its count includes its share of the bonds, so a formally empty shell has one too.", "Energies are from the Fermi level, and states are counted down to −12 eV, or −17 for La 5d. A shell may have gaps between its marks, so its centre is a mean and needn't be a level. Weight in a distant band can pull a mark far out, and the centre too.", "Densities of states are of both spins, and are converged to about 5%, except beside narrow peaks and in dips. Those at the Fermi level are averaged over about 0.1 eV, so beside a steep edge they take in its tail.", "The rest of the states lies in shells that aren't named, such as most elements' outer s, or in no orbital, as between the atoms. Most metals' empty p shells aren't projected on, so their neighbours' counts and shares take in part of that weight.", "The d shell of La is wide enough to take in part of the neighbours' states, so its weight in the filled states and at the Fermi level can be too high.", "The f shell of La is empty in the free atom, so its count is mixed in from other states, and its weight in the filled states and at the Fermi level depends much on the projection.", "These states are calculated without spin–orbit coupling, which would split Ir 5d."], "structure": {"cell": {"a": 3.908, "b": 4.304, "c": 10.985}, "sites": [["La", "1a", 0, 0, 0], ["La", "1b", 0, 0.5, 0.2698], ["La", "1c", 0.5, 0, 0.5031], ["La", "1d", 0.5, 0.5, 0.7726], ["Ni", "1a", 0, 0, 0.704], ["Ni", "1b", 0, 0.5, 0.567], ["Ni", "1c", 0.5, 0, 0.2206], ["Ir", "1d", 0.5, 0.5, 0.054]], "relaxed_in": "r²SCAN", "starting_structure": "a calculated one from the Alexandria database"}, "values": {"filled_shells": {"La 5d": {"electrons_per_atom": 2.3, "centre_eV": -2.17, "lower_mark_eV": -3.9, "upper_mark_eV": -0.4}, "La 4f": {"electrons_per_atom": 0.2, "centre_eV": -1.69, "lower_mark_eV": -3.1, "upper_mark_eV": -0.3}, "Ni 3d": {"electrons_per_atom": 8.9, "centre_eV": -1.74, "lower_mark_eV": -2.6, "upper_mark_eV": -1.1}, "Ir 5d": {"electrons_per_atom": 8.0, "centre_eV": -2.49, "lower_mark_eV": -3.5, "upper_mark_eV": -1.3}}, "states_at_the_fermi_level_per_eV_per_atom": 0.71, "mean_states_per_eV_per_atom_in_ranges_from_the_fermi_level": {"−1.5 to 0 eV": 1.34, "−0.3 to 0 eV": 0.68, "0 to 0.3 eV": 0.78, "0 to 1.5 eV": 0.99}, "shares_at_the_fermi_level_percent": {"La 5d": 55, "Ni 3d": 16, "La 4f": 5, "Ir 5d": 4, "the rest": 20}, "states_at_the_fermi_level_per_eV_per_atom_of_its_element": {"La 5d": 0.78, "La 4f": 0.073, "Ni 3d": 0.29, "Ir 5d": 0.23}}, "ground_state": {"method": "r²SCAN", "program": "our DFT code", "energy_above_hull_meV_per_atom": 22, "magnetic_order": "none"}, "notes_on_the_results": {"notes": ["Within 1.5 eV of the Fermi level the density of states, per eV and atom and averaged over about 0.1 eV, is highest (3.73) at the lower end of that range. Within 1.5 eV of the Fermi level it is lowest (0.22) at −0.65 eV."]}, "run_times": {"this_property": ["Our DFT code, r²SCAN single point with density of states (8 atoms, 288 k-points, 1,530-point k-mesh for the density of states): 57 s on 16 vCPUs (AMD EPYC)."]}}